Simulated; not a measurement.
{"formula": "VCr2PtN", "space_group": "P4/mmm", "property": "orbital make-up of the electronic states", "method": {"name": "r²SCAN, with Löwdin's projections of the states", "program": "our DFT code", "known_error": "In our tests on 61 crystals, our DFT code and VASP agreed within 0.05 eV on a centre and 1 point on a share nine times in ten, but another choice of orbitals often changes a share by 10 to 60% of itself, and typically moves a centre by 0.1 eV, or by 0.3 for an early metal's d and 0.7 for a metal's p."}, "notes": ["Our DFT code projects the states on free atoms' orbitals, made orthogonal by Löwdin's method, and our own script averages over energy, so counts and shares are approximate.", "A shell's centre is the mean energy of the middle 80% of its filled states, over all its element's atoms, and its marks are the means around their 10% and 90% points. Its count includes its share of the bonds, so a formally empty shell has one too.", "What a shell has below the lowest energy that is counted, as in the 2s bands of N, O and F, is left out, so its count can be short.", "Energies are from the Fermi level, and states are counted down to −12 eV. A shell may have gaps between its marks, so its centre is a mean and needn't be a level. Weight in a distant band can pull a mark far out, and the centre too.", "Densities of states are of both spins, and are converged to about 5%, except beside narrow peaks and in dips. Those at the Fermi level are averaged over about 0.1 eV, so beside a steep edge they take in its tail.", "The rest of the states lies in shells that aren't named, such as most elements' outer s, or in no orbital, as between the atoms. Most metals' empty p shells aren't projected on, so their neighbours' counts and shares take in part of that weight.", "These states are calculated without spin–orbit coupling, which would split Pt 5d.", "The remaining notes are on the crystal's structure and ground state.", "r²SCAN can give a metal moments that are too large, or that the real one lacks, and can choose the wrong order.", "r²SCAN puts the magnetic metals Cr, Fe and Co too low in energy beside many of their compounds, so this crystal's energy above the hull may be too high."], "structure": {"cell": {"a": 3.918, "c": 3.924}, "sites": [["V", "1a", 0, 0, 0], ["Cr", "2e", 0, 0.5, 0.5], ["Pt", "1c", 0.5, 0.5, 0], ["N", "1b", 0, 0, 0.5]], "relaxed_in": "r²SCAN", "starting_structure": "a calculated one from the Open Quantum Materials Database"}, "values": {"filled_shells": {"V 3d": {"electrons_per_atom": 3.7, "centre_eV": -2.34, "lower_mark_eV": -6.1, "upper_mark_eV": -0.3}, "Cr 3d": {"electrons_per_atom": 4.8, "centre_eV": -2.49, "lower_mark_eV": -5.8, "upper_mark_eV": -0.7}, "Pt 5d": {"electrons_per_atom": 8.9, "centre_eV": -3.89, "lower_mark_eV": -5.1, "upper_mark_eV": -1.9}, "N 2p": {"electrons_per_atom": 4.2, "centre_eV": -6.18, "lower_mark_eV": -7.7, "upper_mark_eV": -3.2}}, "states_at_the_fermi_level_per_eV_per_atom": 0.56, "mean_states_per_eV_per_atom_in_ranges_from_the_fermi_level": {"−1.5 to 0 eV": 0.79, "−0.3 to 0 eV": 0.63, "0 to 0.3 eV": 0.61, "0 to 1.5 eV": 0.81}, "shares_at_the_fermi_level_percent": {"V 3d": 46, "Cr 3d": 36, "Pt 5d": 8, "N 2p": 5, "the rest": 6}, "states_at_the_fermi_level_per_eV_per_atom_of_its_element": {"V 3d": 1.28, "Cr 3d": 0.5, "Pt 5d": 0.22, "N 2p": 0.13}}, "ground_state": {"method": "r²SCAN", "program": "our DFT code", "energy_above_hull_meV_per_atom": 81, "magnetic_order": "antiferromagnetic"}, "notes_on_the_results": {"notes": ["Within 1.5 eV of the Fermi level the density of states, per eV and atom and averaged over about 0.1 eV, is highest (1.24) at +0.65 eV. It stays above half of that from +0.18 to +1.23 eV. Within 1.5 eV of the Fermi level it is lowest (0.41) at +1.35 eV."]}, "run_times": {"this_property": ["Our DFT code, r²SCAN single point with density of states (5 atoms, 9×9×9 k-mesh, 17×17×17 k-mesh for the density of states, spin-polarised): 45 s on 16 vCPUs (Intel Xeon)."]}}